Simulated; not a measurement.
{"step": "cyclo[CH(CH2CH3)CH2CH2CH2CH2]* → cyclo[C(CH2CH3)CH2CH2CH2CH2]* + H*", "face": "Co(0001)", "about": "Part of a network of reactions for the thermal atomic layer deposition of Co on itself. The slab was cut from the crystal at rev-vdW-DF2's lattice (a = 2.478, c = 4.003 Å), and is 6.0 Å thick, with its lowest 50% of atoms held. It's a magnet in rev-vdW-DF2, with up to 1.7 μB on an atom, and the learned potentials that proposed its structures take no spin. In rev-vdW-DF2's tests of this slab with Cl, CO and an adatom, a finer k-mesh than the energies' moved an energy of adsorption by up to 0.02 eV (1.2%), a wider cell (where the site was the same) by 0.01 eV (0.7%), and more held layers by 0.02 eV (0.9%), where the percentages are of those energies' mean size. r²SCAN+rVV10 makes the clean slab a stronger magnet than rev-vdW-DF2 does (1.80 μB an atom against 1.67), and can stand apart on it: counted from CH₄ and H₂, it puts a C atom 0.67 eV higher, against at most 0.13 on the pure metals without spin.", "method": "Plane-wave PAW DFT in our DFT code. rev-vdW-DF2 made the structures and vibrations, from starts that learned potentials proposed, and r²SCAN+rVV10, optB88-vdW and RPBE are single points on those structures. optB88-vdW is close kin to rev-vdW-DF2, so their agreement shows little, and RPBE has no dispersion, so it binds large fragments too weakly. A star marks what is adsorbed. Each fragment is alone in its cell on a clean face, where a film that grows is crowded and rough. Energies are electronic, with no zero-point energy unless they say so. The slab is Co64, with its lowest 32 atoms held, in a cell of 0.85 nm² by 25 Å, with a dipole correction. Its k-mesh is 2×2 shifted for structures and 3×3 shifted for energies, which are extrapolated from a Gaussian smearing of 0.2 eV. Each energy had a search for lower electronic states. rev-vdW-DF2's also tested for a magnet, and the other methods have spin only where it found one. Wavenumbers are with the slab held still, so by the reduced mass the stretch of a bond to one of its atoms is too low, by up to about half where that atom is much the lighter. Reactants and products are each at their lowest found, and apart, from runs that aren't among those timed here. Free molecules and solids were relaxed in rev-vdW-DF2 too, in cells and meshes of their own, and each method has one cutoff for them and the slab. Atoms count as bonded within 1.22 times the sum of their covalent radii plus 0.1 Å, and hollows of different stacking aren't told apart.", "search": "The learned potential PET-MAD began 18 scans and 40 guesses with the bonds half made, and refined the lowest, which it also tried at 24 other places. Another learned potential climbed from 32 copies of the lowest tops. DFT tried 4 of the lowest paths, and a lower one may exist. Moves between sites and conformers are taken to be faster than the step. One calculator jumped between all these structures, which is the likely cause of any warning on its trajectory's energy.", "known_errors": ["Against 15 barriers of small molecules on Ru, Rh, Ir and NiAl, derived from measurements (three are those of functionals that match molecular beams, one of them RPBE), the mean absolute error was 0.41 eV (46% of the mean size) in rev-vdW-DF2, 0.50 (55%) in r²SCAN+rVV10, 0.35 (39%) in optB88-vdW and 0.16 (18%) in RPBE. On average rev-vdW-DF2 put the 7 from the gas 0.56 eV (77%) too low, the 5 splittings on the surface 0.29 eV (31%) too low and the 3 recombinations 0.28 eV (22%) too high. In rev-vdW-DF2, 29 differences between them of over 0.2 eV (0.87 on average) were 58% off, and 86% had the right sign. So rev-vdW-DF2 missed our pass mark (0.2 eV and 25%, with differences under 50% off and 85% right in sign). RPBE met it. Trends between faces are barely tested. No measured case had a halogen, a precursor or a large ligand, or was on Mo or a silicide.", "A random 162 steps were searched again on PET-MAD alone, about three times as hard and from another seed. In rev-vdW-DF2 its top was over 0.1 eV lower (about 14% of a typical barrier) in 24, and that much higher in 11. Only 10 of the lower ones were converged saddles that lead to the products, and those were at most 0.5 eV lower.", "As a test of the program alone, VASP made r²SCAN+rVV10 single points on the same structures for 1099 steps of smaller fragments without spin. Its barriers differed from our DFT code's by a mean 0.004 eV (0.6% of their mean size), and by at most 0.03."], "outcome": "The top is a saddle that was converged on DFT's forces, with a negative curvature along its mode. DFT relaxations from its two sides gave the structures before and after it. Those could stop at 0.05 eV/Å, so either may be a shelf and no true minimum.", "top_above_the_reactants_eV": {"rev-vdW-DF2": 1.11, "r²SCAN+rVV10": 1.17, "optB88-vdW": 1.23, "RPBE": 1.65, "range": "0.54 eV, 42% of their mean size (0.12 eV without RPBE)"}, "top_above_the_free_molecule_eV": {"rev-vdW-DF2": 0.4, "r²SCAN+rVV10": 0.33, "optB88-vdW": 0.38, "RPBE": 2.09, "range": "1.76 eV, 220% of their mean size (0.07 eV without RPBE)", "signs": "agree"}, "reaction_energy_eV": {"rev-vdW-DF2": 0.55, "r²SCAN+rVV10": 0.57, "optB88-vdW": 0.66, "RPBE": 1.06, "range": "0.51 eV, 72% of their mean size (0.11 eV without RPBE)", "signs": "agree"}, "rates": {"about": "By transition-state theory, at kT/h over the highest in free energy of the top and the two sides, with no tunnelling, diffusion or count of equivalent paths. Where two fragments meet, a constant is per site, and is to be multiplied by both coverages. The adsorbate's atoms vibrate harmonically on a rigid slab, with imaginary modes and those under 50 cm⁻¹ raised to that, which understates the entropy of what is loosely bound.", "°C": [200, 300, 400], "forward": {"rev-vdW-DF2_zero_point_change_to_the_top_eV": -0.18, "rev-vdW-DF2_prefactor_over_the_top_at_300_°C_per_s": "5.4e+11", "log10_rate_constant_per_s": {"rev-vdW-DF2": [1.8, 3.6, 4.8], "r²SCAN+rVV10": [1.2, 3.1, 4.4], "optB88-vdW": [0.6, 2.6, 4.0], "RPBE": [-3.9, -1.2, 0.8], "range": [5.7, 4.8, 4.0], "range_without_RPBE": [1.2, 1.0, 0.8]}}, "backward": {"rev-vdW-DF2_zero_point_change_to_the_top_eV": -0.05, "rev-vdW-DF2_prefactor_over_the_top_at_300_°C_per_s": "9.7e+12", "log10_rate_constant_per_s": {"rev-vdW-DF2": [7.4, 8.5, 9.2], "r²SCAN+rVV10": [7.0, 8.1, 8.9], "optB88-vdW": [7.4, 8.4, 9.2], "RPBE": [7.1, 8.2, 9.0], "range": [0.4, 0.4, 0.3], "range_without_RPBE": [0.4, 0.4, 0.3]}}, "from_the_gas": {"about": "Of an ideal gas that is trapped at every collision, and then either leaves or takes this step, on 15 sites a nm².", "collisions_per_site_and_s_at_10_Pa": [8100.0, 7400.0, 6800.0], "log10_chance_per_collision": {"rev-vdW-DF2": [-7.4, -6.9, -6.4], "r²SCAN+rVV10": [-6.6, -6.2, -5.9], "optB88-vdW": [-7.1, -6.7, -6.3], "RPBE": [-25.3, -21.7, -19.1], "range": [18.7, 15.5, 13.2], "range_without_RPBE": [0.8, 0.7, 0.5]}}}, "in_rev-vdW-DF2": {"apart": {"cyclo[CH(CH2CH3)CH2CH2CH2CH2]*": "no bond to the slab", "cyclo[C(CH2CH3)CH2CH2CH2CH2]*": "C to 1 Co", "H*": "H to 3 Co"}, "along_the_path": {"before": {"eV_against_the_top_on_the_structures_mesh": -1.1, "parting_C8–H9_Å": 1.13, "bonded": "no bond to the slab"}, "top": {"eV_against_the_top_on_the_structures_mesh": 0.0, "parting_C8–H9_Å": 1.67, "bonded": "C to 1 Co; H to 1 Co"}, "after": {"eV_against_the_top_on_the_structures_mesh": -0.33, "parting_C8–H9_Å": 2.4, "bonded": "C to 1 Co; H to 3 Co"}}, "at_the_top": {"bonds_to_the_slab_Å": {"C8–Co(s)": [2.36], "H9–Co(s)": [1.57]}, "own_bonds_Å": {"C1–C5": 1.52, "C5–C8": 1.53, "C8–C10": 1.54, "C10–C13": 1.54, "C13–C16": 1.54, "C8–C19": 1.53, "C16–C19": 1.53}, "bader_charge_e": -0.26, "bader_charges_e": {"C1": 0.01, "C5": 0.04, "C8": -0.11, "C10": 0.03, "C13": 0.02, "C16": 0.03, "C19": 0.03}, "work_function_eV": {"clean": 5.21, "with_it": 4.1}, "d_band_centre_of_the_bonded_atoms_when_clean_eV": -1.39, "moment_of_the_cell_μB": {"clean": 106.89, "with_it": 106.11}, "largest_move_of_a_slab_atom_Å": 0.19, "wavenumbers_cm-1": "870i 57 62 74 123 129 141 166 192 213 225 264 401 415 549 573 606 699 742 774 815 876 906 923 936 986 1011 1023 1036 1078 1115 1124 1153 1177 1188 1234 1249 1257 1273 1295 1309 1362 1388 1395 1405 1409 1416 1428 1433 1687 2731 2740 2798 2817 2824 2851 2866 2877 2953 2964 2967 2986 3007", "structure_Å": "C1 0.00 0.00 3.14; H2 0.70 0.45 3.85; H3 -0.21 -1.03 3.46; H4 0.54 -0.08 2.17; C5 -1.28 0.81 3.02; H6 -1.76 0.85 4.02; H7 -2.01 0.27 2.38; C8 -1.15 2.25 2.54; H9 -0.18 1.89 1.23; C10 -2.42 3.07 2.87; H11 -2.76 2.70 3.86; H12 -3.28 2.90 2.19; C13 -2.00 4.54 2.99; H14 -2.49 5.02 3.85; H15 -2.32 5.14 2.10; C16 -0.46 4.53 3.10; H17 0.00 4.94 2.17; H18 -0.08 5.16 3.92; C19 -0.07 3.06 3.27; H20 0.96 2.85 2.93; H21 -0.12 2.78 4.34; Co(s) -1.17 2.53 0.19"}}, "notes": ["In RPBE the reactant lies above the free molecule at this structure, so that method's rates here mean little.", "No barrier was sought between the gas and its adsorbed state."], "run_times": ["a search for a fragment's poses with the learned potential PET-MAD (85 atoms): 1,039 s on 16 vCPUs (Intel Xeon).", "a search for a step's saddles with the learned potential PET-MAD (85 atoms): 844 s on 16 vCPUs (AMD EPYC).", "rev-vdW-DF2 search for a saddle and its ends in our DFT code, with the learned potential PET-MAD choosing the steps, 2 runs (85 atoms): 1,050 to 2,864 s each on 16 vCPUs (AMD EPYC, Intel Xeon).", "rev-vdW-DF2 relaxation of a slab in our DFT code (64 atoms): 82 s on 16 vCPUs (Intel Xeon).", "rev-vdW-DF2 single point on a slab in our DFT code, with a search for lower electronic states, 3 runs (64 to 85 atoms): 125 to 431 s each on 16 vCPUs (AMD EPYC, Intel Xeon).", "r²SCAN+rVV10 single point on a slab in our DFT code, with a search for lower electronic states, 2 runs (64 to 85 atoms): 301 to 759 s each on 16 vCPUs (AMD EPYC, Intel Xeon).", "optB88-vdW single point on a slab in our DFT code, with a search for lower electronic states, 2 runs (64 to 85 atoms): 136 to 184 s each on 16 vCPUs (AMD EPYC).", "RPBE single point on a slab in our DFT code, with a search for lower electronic states, 2 runs (64 to 85 atoms): 103 to 160 s each on 16 vCPUs (AMD EPYC).", "searches for saddles and their ends with a learned potential, and not DFT (85 atoms): 20 s on one shared H100.", "rev-vdW-DF2 force constants of an adsorbate by finite differences in our DFT code, 4 runs (85 atoms): 951 to 3,486 s each on 16 vCPUs (Intel Xeon)."]}